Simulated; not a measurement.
{"fragment": "SiH3Cl", "formula": "SiH3Cl", "covered_by": "I*, 8 in the cell, or 5.2 a nm²", "face": "NbSi₂(10-12)", "about": "Part of a network of reactions for the thermal atomic layer deposition of NbSi2 on itself. The slab was cut from the crystal at rev-vdW-DF2's lattice (a = 4.810, c = 6.607 Å), and is 7.6 Å thick, with its lowest 52% of atoms held and Si outermost. In rev-vdW-DF2 it had the lowest surface energy, by only 1 to 3%, of 24 endings of 6 low-index faces that aren't polar, each in its smallest cell, at chemical potentials midway between those of the film's equilibria with its two neighbouring solids. In rev-vdW-DF2's tests of this slab with Cl, CO and an adatom, a finer k-mesh than the energies' moved an energy of adsorption by up to 0.006 eV (0.5%), a wider cell (where the site was the same) by 0.01 eV (1.0%), and more held layers by 0.03 eV (2.5%), where the percentages are of those energies' mean size.", "method": "Plane-wave PAW DFT in our DFT code. rev-vdW-DF2 made the structures and vibrations, from starts that learned potentials proposed, and r²SCAN+rVV10, optB88-vdW and RPBE are single points on those structures. optB88-vdW is close kin to rev-vdW-DF2, so their agreement shows little. RPBE has no dispersion, so it binds large fragments too weakly, to the slab and to each other. A star marks what is adsorbed. Energies are electronic, with no zero-point energy unless they say so. PET-MAD ran with D3 dispersion. The slab is Nb27Si60, with its lowest 45 atoms held, in a cell of 1.53 nm² by 25 Å, with a dipole correction. Its k-mesh is 2×2 shifted for structures and 3×3 shifted for energies, which are extrapolated from a Gaussian smearing of 0.2 eV. Each energy had a search for lower electronic states. rev-vdW-DF2's also tested for a magnet, and the other methods have spin only where it found one. In a bond or a structure the slab's atoms are marked (s) and the layer's (l), and z is from the slab's highest atom under the layer alone. Atoms count as bonded within 1.22 times the sum of their covalent radii plus 0.1 Å, and hollows of different stacking aren't told apart. Wavenumbers are with the slab held still, so by the reduced mass the stretch of a bond to one of its atoms is too low, by up to about half where that atom is much the lighter. The layer is held still too, so the stretch of a heavy atom's bond to one of its light atoms can be several times too low. The layer's copies are spectators, and whatever the equation names is added to them. Every structure has that same count, which stay whole on the slab but are arranged anew, and its energy is taken against the layer alone, as its own search arranged it, which needn't be the lowest way. What is added can squeeze the spectators into the rest of a small cell, which can cost more than on a wide face at this coverage. Only a metal atom that is added, bare or in a complex, may bond to spectators, and not if one of its ligands is their like. Any other bond to one counts as another species, and so as another step. Whether such a layer would form, or last at a process's temperature, isn't tested here.", "the_layer_alone_in_rev-vdW-DF2": {"copies_by_their_bonds": {"I to 1 Nb and 1 Si": 6, "I to 1 Si": 2}}, "known_errors": ["Against 9 binding energies of H, O and small molecules on Ru, Rh and Ir, derived from measurements, the mean absolute error was 0.33 eV (29% of the mean size) in rev-vdW-DF2, 0.49 (43%) in r²SCAN+rVV10, 0.33 (29%) in optB88-vdW and 0.29 (25%) in RPBE. In rev-vdW-DF2, all of them were too strong. RPBE's error is mostly that of NH₃ and two alkanes, which it binds too weakly or not at all. In rev-vdW-DF2, 7 differences between them of over 0.2 eV (0.61 on average) were 25% off, and 100% had the right sign. So rev-vdW-DF2 missed our pass mark (0.2 eV and 25%, with differences under 50% off and 85% right in sign). Trends between faces are barely tested. No measured case had a halogen, a precursor or a large ligand, or was on Mo or a compound.", "That check is of clean faces. Among spectators only two values were checked, water's binding among O on Ru and CO's barrier to burning among O on Rh (with 0.44 of a layer, against the measured 0.5), and the mean absolute error was 0.18 eV (20% of the mean size) in rev-vdW-DF2, 0.33 (37%) in r²SCAN+rVV10, 0.18 (21%) in optB88-vdW and 0.27 (30%) in RPBE. These are too few for a pass.", "A lower arrangement may exist. A fragment that is no step's reactant has seldom had such a start.", "Of 161 random states and tops on covered faces, a search twice as long from another seed found one lower by over 0.1 eV for 29 (18%), by 1.12 eV at most, and only a higher one for 25. It found one for 1 of the 2 that had none.", "In 14 random cases with no spin in the narrower cells, VASP's r²SCAN+rVV10 gave the saddles' heights over their two ends within 0.008 eV of this program's on average (1.0% of their mean size), and 0.04 eV at worst."], "search": "The learned potential PET-MAD relaxed 112 starts, and then 96 changes to the lowest. The starts brought the free molecule down onto the layer or into a hole in it, or took its poses from the clean face, so a lower form may lie behind a barrier. Some were set aside, as it bonded to a spectator (6 starts); it broke up (6 starts). Another learned potential relaxed the lowest again. DFT relaxed 6 of the proposed structures.", "reaction": "SiH3Cl(g) → SiH3Cl*", "its_energy_eV": {"covered": {"rev-vdW-DF2": -0.47, "r²SCAN+rVV10": -0.47, "optB88-vdW": -0.56, "RPBE": 0.29, "range": "0.85 eV, 190% of their mean size (0.09 eV without RPBE)", "signs": "differ, but only by RPBE's"}, "clean": {"rev-vdW-DF2": -1.0, "r²SCAN+rVV10": -1.03, "optB88-vdW": -0.84, "RPBE": -0.22}}, "rise_from_the_clean_face_eV": {"rev-vdW-DF2": 0.53, "r²SCAN+rVV10": 0.56, "optB88-vdW": 0.28, "RPBE": 0.5, "range": "0.28 eV, 60% of their mean size (0.28 eV without RPBE)", "signs": "agree"}, "entrance": "PET-MAD pressed the molecule through the layer onto the slab and lifted it off in several ways, and DFT relaxed only the highest point of the lowest one or two, with the height of its centre held and springs that keep its bonds from stretching far, which can raise it. A point whose layer then moved by over 0.8 Å is passed over, so the easiest way in may be lower. It lay 2.3 Å from the slab, and at -0.09 eV against the free molecule in rev-vdW-DF2. So no clear barrier over the gas was seen, but the potential may hide one further in. In rev-vdW-DF2 it takes 0.6 eV/Å to hold it there, so it's on a steep slope, and the top lies elsewhere. The layer moved by up to 0.3 Å in that relaxation, so a point further in may lie higher.", "in_rev-vdW-DF2": {"bonded": "it lies clear of the slab", "bonded_on_the_clean_face": "Si to 2 Nb and 1 Si; H to 1 Nb (×2)", "bonds_to_the_slab_Å": "none, and the nearest contact is 2.80 Å", "own_bonds_Å": {"Si1–H2": 1.49, "Si1–H3": 1.49, "Si1–H4": 1.49, "Si1–Cl5": 2.09}, "bader_charge_e": -0.05, "bader_charges_e": {"Si1": 2.67, "H2": -0.65, "H3": -0.66, "H4": -0.65, "Cl5": -0.76}, "work_function_eV": {"the_layer_alone": 4.75, "with_it": 4.71}, "wavenumbers_cm-1": "37 41 46 83 112 165 486 632 665 868 882 912 2156 2186 2200", "to_the_nearest_spectators_Å": ["Si1–I(l) 3.76", "Si1–I(l) 3.94", "Cl5–I(l) 4.11"], "structure_Å": "Si1 0.00 0.00 3.22; H2 0.84 -1.13 3.71; H3 -0.50 -0.25 1.84; H4 -1.09 0.32 4.17; Cl5 1.25 1.67 3.06; I(l) -2.32 -2.86 2.45; I(l) -2.55 2.67 1.84; I(l) 4.22 4.44 2.44"}, "notes": ["SiH3Cl* is bound differently on the clean face (Si to 2 Nb and 1 Si; H to 1 Nb (×2)), so the two faces' values are of unlike states."], "notes_on_the_results": {"doubts": ["In rev-vdW-DF2 1 of 4 starts of SiH3Cl* on the clean face didn't stay as they were. The lowest of those became SiH2Cl* + H*, 0.10 eV above the given state, which may be short-lived."]}, "run_times": ["a search for a fragment's layers with the learned potential PET-MAD (103 atoms): 1,825 s on 16 vCPUs (AMD EPYC).", "anneals by molecular dynamics, and relaxations with a learned potential, and not DFT (95 atoms): 102 s on one shared H100.", "relaxations with a learned potential, and not DFT, 2 runs (95 to 100 atoms): 1 to 3 s each on one shared H100.", "rev-vdW-DF2 relaxation of a slab in our DFT code, 11 runs (95 to 100 atoms): 72 to 254 s each on 16 vCPUs (AMD EPYC, Intel Xeon).", "rev-vdW-DF2 single point on a slab in our DFT code, with a search for lower electronic states, 4 runs (95 to 100 atoms): 25 to 470 s each on 16 vCPUs (AMD EPYC, Intel Xeon).", "a search for a fragment's poses with the learned potential PET-MAD (92 atoms): 336 s on 16 vCPUs (AMD EPYC).", "a search for a fragment's poses among spectators with the learned potential PET-MAD (100 atoms): 1,538 s on 16 vCPUs (Intel Xeon).", "r²SCAN+rVV10 single point on a slab in our DFT code, with a search for lower electronic states, 3 runs (95 to 100 atoms): 130 to 170 s each on 16 vCPUs (AMD EPYC).", "optB88-vdW single point on a slab in our DFT code, with a search for lower electronic states, 3 runs (95 to 100 atoms): 51 to 91 s each on 16 vCPUs (AMD EPYC, Intel Xeon).", "RPBE single point on a slab in our DFT code, with a search for lower electronic states, 3 runs (95 to 100 atoms): 53 to 158 s each on 16 vCPUs (AMD EPYC, Intel Xeon).", "rev-vdW-DF2 force constants of an adsorbate by finite differences in our DFT code (100 atoms): 493 s on 16 vCPUs (Intel Xeon).", "rev-vdW-DF2 relaxation with a molecule's height held in our DFT code, with the learned potential PET-MAD choosing the steps, 2 runs (100 atoms): 76 to 212 s each on 16 vCPUs (AMD EPYC)."]}